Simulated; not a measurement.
{"formula": "Sc2O2Te", "space_group": "I4/mmm", "property": "spin–orbit splittings at the band edges", "method": {"name": "r²SCAN with spin–orbit coupling", "program": "dft", "known_error": "In our tests on 11 semiconductors with no atom heavier than tellurium, r²SCAN's split-off energies were typically 5% under the measured ones (in Carrier and Wei, arXiv:cond-mat/0403409), while its gaps are usually too narrow, and its spin splittings have had only one test against measurement (Sakano et al., arXiv:1205.3005)."}, "notes": ["The bands, and so the gap, were made self-consistent with spin–orbit coupling, with no atom moved.", "The crystal has an inversion, which with time reversal keeps every level twofold, so no band's spins are split.", "Coordinates of k are in the reciprocal axes of the conventional cell."], "caution": "The crystal's structure or ground state is in some doubt; see the notes after the results.", "values": {"r²SCAN_gap_without_the_coupling_eV": 0.36, "r²SCAN_gap_with_the_coupling_eV": 0.36, "valence_top_at": "near k = (0.45, 0, 0.03)", "conduction_bottom_at": "zone-boundary point k = (0.5, 0.5, 0)", "valence_spin_splitting_meV": 0, "valence_spin_splitting_coefficient_α_eV_Å": 0, "conduction_spin_splitting_meV": 0, "conduction_spin_splitting_coefficient_α_eV_Å": 0}, "structure": {"cell": {"a": 3.712, "c": 11.776}, "sites": [["Sc", "4e", 0, 0, 0.3325], ["O", "4d", 0, 0.5, 0.25], ["Te", "2a", 0, 0, 0]], "relaxed_in": "r²SCAN", "starting_structure": "a calculated one from the Alexandria database"}, "ground_state": {"method": "r²SCAN", "program": "dft", "energy_above_hull_meV_per_atom": 47, "magnetic_order": "none"}, "notes_on_the_results": {"notes": ["Without the coupling, neither edge is a threefold level that lies clear of the other bands, so no split-off energy is given.", "The remaining notes are on the crystal's structure and ground state.", "Learned potentials relaxed some other structures of this formula and put them higher, and DFT didn't calculate them, so one may still be lower.", "In r²SCAN, a gap as narrow as this crystal's is often half the real one, or less."]}, "run_times": {"this_property": ["r²SCAN+SOC single point with band energies (5 atoms, 200 k-points, with a search for the band edges over many further k-points): 6 s on 16 vCPUs (AMD EPYC)."]}}